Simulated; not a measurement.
{"material": "amorphous SiO₂/largely crystalline HfO₂ with an oxide layer of 50% Mg and 50% Rb", "family": "dipole layers between amorphous silica and largely crystalline hafnia", "design": {"dopant": "Rb", "codopant": "Mg", "share": 50}, "added_cations_1e14_per_cm2": {"Mg": 3.63, "Rb": 3.63}, "method": "Learned potentials made this structure. NEP89 quenched the two films, and PET-MAD relaxed them, and then, with every mass set to 25 u, melted the middle of the stack at 5000 K, held it at 3200 K for 4.5 ps, cooled it to 1400 K in 9 ps and then to 100 K, and relaxed it. r²SCAN at 500 eV (PAW, Γ point, dipole correction) then relaxed it for up to 12 steps, towards 0.12 eV/Å. Atoms tagged 0 stayed where the potentials put them, and those tagged 2 moved as one body. The undoped stacks' and crystalline oxides' values were calculated beforehand in the DFT code, with the same PAW files. A threshold shift is the vacuum step of a blank, which is the same stack with a layer of HfO₂, less this stack's.", "check_against_measurements": "This method missed its check: for six elements, differences between mean shifts were 0.32 V off, where 0.25 was allowed and predicting no change gives 0.44. That supports a large change's direction, and not its size. The other quantities are unchecked. No measured shift was compared for Rb.", "limits": "There is no silicon channel, gate metal or fixed charge, and the layer was put at the interface by hand. The potentials have no explicit long-range electrostatics. PET-MAD's energies favour large dipoles more than r²SCAN's do, so it probably exaggerates differences between layers. The slab's free faces can set its gap. The melt's height is fixed by an assumed volume for each oxide, which the added thickness mostly repeats.", "note": "This is one small glass. Its step scatters from glass to glass by 0.6 to 1.2 V, depending on the layer, so only the mean of many is a prediction. A state's shares are as the DFT code divides it among the atoms, and another division would give other shares.", "zero_of_the_shifts": "The blank only adds HfO₂ to HfO₂, which should shift nothing, yet its vacuum step lies 0.26 ± 0.05 V from that of the stack with no layer, for an unknown cause. So the zero of these shifts is unsure by about that much, and those from the blank were mostly more negative than the measured ones.", "threshold_shift_of_all_cells_V": {"mean": -1.329, "standard_error": 0.092, "cells": 126, "mean_from_the_stack_with_no_layer": -1.071}, "r2SCAN": {"vacuum_step_hafnia_less_silica_eV": 2.018, "slab_gap_eV": 2.252, "highest_filled_state_shares": {"Si": 0.0, "O": 0.95, "Hf": 0.05, "Rb": 0.0, "Mg": 0.0}, "lowest_empty_state_shares": {"Si": 0.21, "O": 0.69, "Hf": 0.0, "Rb": 0.1, "Mg": 0.0}, "threshold_shift_V": -3.95, "largest_force_left_eV_per_angstrom": 0.086, "dopants": {"Mg": {"effective_coordination_number": 3.88, "oxygen_bond_angstrom": 1.983, "share_of_its_oxygens_on_Si": 0.2, "share_of_its_oxygens_on_Hf": 0.8}, "Rb": {"effective_coordination_number": 6.0, "oxygen_bond_angstrom": 2.987, "share_of_its_oxygens_on_Si": 0.79, "share_of_its_oxygens_on_Hf": 0.25}}, "Si_O_Si_bridges": 44, "oxygens_on_one_Si": 8, "O_O_bonds": 0}, "structure_from_the_learned_potentials": {"cell_angstrom": [10.5, 10.5, 29.0], "elements": "Si O O O O Si Si O O O Si O Si O O Si Si O Si Si O O O O O O O Si O O Si O O O O O O O Si O Si Si O O Si O Si O O O O Si O O O O Si O O O Si O O Si O O Si O O Si Si Si O Hf Hf O O O O O O O O Hf O Hf O O O O O Hf O Hf O Hf O O O O O Hf Hf O O Hf Hf O O O O O Hf Hf O O O O Hf Hf O O O O Hf Hf O O O O Hf Hf O O Hf Hf O Hf Hf O O O Hf O O Rb O Mg Mg Mg O Rb Rb O Mg O O Rb", "tags": "00000101101101110010101010110010110000110110010101101101111000011010010022122212111111222121212112212111221211122211112212211211122222211221221111111111111111", "positions_angstrom": [[2.89, 8.423, 5.982], [7.888, 6.806, 6.33], [8.286, 2.009, 7.308], [9.665, 8.575, 5.834], [4.387, 8.602, 5.406], [9.169, 0.928, 12.82], [6.776, 9.222, 8.863], [4.189, 3.823, 9.726], [0.336, 5.1, 13.011], [8.072, 8.752, 7.999], [0.142, 8.8, 13.24], [8.868, 5.598, 11.218], [1.938, 3.24, 7.049], [7.236, 0.04, 9.743], [8.326, 6.068, 13.763], [9.566, 4.972, 9.918], [1.843, 8.073, 8.523], [3.144, 2.26, 6.569], [9.496, 6.031, 12.71], [1.388, 6.0, 6.523], [5.875, 2.076, 10.733], [4.971, 0.527, 5.816], [1.527, 9.268, 12.402], [1.742, 9.541, 5.624], [0.67, 5.103, 10.056], [8.966, 5.626, 8.518], [9.268, 3.355, 9.919], [9.402, 2.494, 15.529], [0.643, 9.047, 7.982], [0.4, 2.81, 6.744], [10.271, 2.115, 10.217], [2.182, 4.626, 6.286], [3.907, 8.484, 11.392], [0.244, 2.796, 16.408], [7.006, 9.18, 5.571], [5.868, 2.868, 6.261], [1.496, 6.551, 8.055], [10.315, 5.756, 6.226], [2.384, 8.084, 11.677], [6.127, 8.217, 9.971], [8.16, 8.385, 6.405], [6.68, 0.726, 11.138], [7.603, 1.138, 12.397], [10.125, 0.452, 6.354], [8.85, 5.644, 6.894], [1.238, 2.573, 10.737], [0.329, 9.528, 6.444], [1.894, 8.099, 10.097], [4.987, 1.571, 8.32], [9.666, 1.87, 14.007], [2.32, 6.788, 12.579], [9.874, 1.693, 7.326], [9.858, 1.119, 11.37], [5.634, 10.159, 11.744], [2.157, 7.042, 5.546], [6.126, 7.594, 12.598], [5.521, 8.531, 11.524], [2.611, 4.508, 11.562], [10.108, 7.525, 12.423], [5.635, 9.435, 7.736], [4.702, 1.822, 6.728], [6.578, 3.609, 8.622], [3.113, 8.473, 7.599], [1.975, 5.212, 12.931], [9.484, 9.904, 13.154], [1.97, 3.516, 8.634], [1.893, 3.991, 10.206], [10.328, 1.296, 8.81], [8.047, 4.34, 6.43], [5.342, 2.824, 9.387], [7.188, 3.207, 7.152], [5.518, 9.542, 6.123], [3.43, 1.995, 21.766], [10.429, 0.524, 23.159], [2.056, 9.026, 16.012], [6.925, 1.994, 21.771], [5.175, 4.482, 23.536], [5.18, 6.923, 23.587], [5.181, 8.955, 19.96], [5.181, 9.731, 23.532], [0.186, 0.974, 18.576], [3.241, 8.868, 17.838], [8.689, 8.337, 19.971], [3.508, 9.921, 19.501], [2.993, 3.541, 17.485], [7.254, 4.87, 16.421], [10.426, 4.522, 21.579], [10.424, 7.246, 21.774], [10.435, 9.773, 21.575], [8.425, 3.746, 15.292], [1.682, 9.728, 23.53], [5.314, 2.516, 17.676], [3.427, 4.523, 21.58], [2.015, 7.186, 18.377], [10.428, 1.997, 21.773], [7.108, 9.557, 19.426], [1.361, 5.618, 19.236], [3.428, 7.243, 21.776], [8.676, 4.482, 23.534], [3.916, 6.256, 18.523], [6.932, 7.242, 21.768], [1.7, 1.903, 17.602], [7.103, 10.36, 16.456], [8.412, 6.258, 17.061], [1.682, 1.67, 23.582], [3.43, 0.524, 23.157], [4.724, 7.643, 16.77], [8.674, 6.926, 23.594], [3.476, 1.104, 18.523], [6.092, 8.894, 17.558], [7.208, 3.339, 17.803], [3.434, 9.768, 21.576], [6.928, 5.776, 23.163], [8.676, 3.112, 22.061], [4.884, 3.303, 19.622], [7.777, 8.947, 15.271], [5.246, 4.047, 16.34], [5.603, 1.143, 16.148], [6.927, 0.526, 23.162], [8.677, 8.362, 22.059], [0.516, 8.417, 17.555], [1.675, 4.478, 23.535], [8.682, 9.735, 23.527], [1.706, 3.137, 19.832], [3.264, 4.428, 19.39], [1.677, 8.359, 22.058], [5.912, 6.49, 15.66], [8.603, 1.361, 16.422], [2.593, 6.819, 16.432], [5.176, 1.675, 23.589], [5.177, 3.114, 22.061], [5.181, 8.36, 22.06], [1.672, 6.921, 23.588], [6.928, 9.772, 21.578], [10.423, 5.774, 23.164], [8.565, 1.844, 18.594], [1.7, 8.784, 19.879], [1.678, 3.112, 22.059], [3.425, 5.774, 23.166], [8.594, 9.596, 17.821], [8.676, 1.675, 23.588], [6.929, 4.52, 21.58], [10.17, 9.632, 19.322], [3.928, 8.81, 15.332], [0.534, 8.549, 14.767], [5.039, 6.074, 8.323], [8.974, 3.243, 19.853], [3.398, 4.842, 15.995], [0.04, 4.324, 19.688], [7.066, 7.455, 14.285], [1.976, 0.487, 16.204], [5.664, 4.758, 12.752], [2.93, 0.488, 10.08], [2.807, 4.66, 14.156], [9.122, 8.02, 16.645], [6.663, 0.894, 18.512], [8.64, 0.409, 19.991], [3.893, 1.099, 14.15]]}, "structure_after_r2SCAN": {"cell_angstrom": [10.5, 10.5, 29.0], "elements": "Si O O O O Si Si O O O Si O Si O O Si Si O Si Si O O O O O O O Si O O Si O O O O O O O Si O Si Si O O Si O Si O O O O Si O O O O Si O O O Si O O Si O O Si O O Si Si Si O Hf Hf O O O O O O O O Hf O Hf O O O O O Hf O Hf O Hf O O O O O Hf Hf O O Hf Hf O O O O O Hf Hf O O O O Hf Hf O O O O Hf Hf O O O O Hf Hf O O Hf Hf O Hf Hf O O O Hf O O Rb O Mg Mg Mg O Rb Rb O Mg O O Rb", "tags": "00000101101101110010101010110010110000110110010101101101111000011010010022122212111111222121212112212111221211122211112212211211122222211221221111111111111111", "positions_angstrom": [[2.89, 8.423, 5.982], [7.888, 6.806, 6.33], [8.286, 2.009, 7.308], [9.665, 8.575, 5.834], [4.387, 8.602, 5.406], [9.139, 0.875, 12.797], [6.776, 9.222, 8.863], [4.208, 3.794, 9.711], [0.32, 5.07, 12.898], [8.072, 8.752, 7.999], [0.067, 8.717, 13.111], [8.778, 5.526, 11.195], [1.938, 3.24, 7.049], [7.227, 0.034, 9.742], [8.384, 6.071, 13.739], [9.503, 4.942, 9.906], [1.843, 8.073, 8.523], [3.144, 2.26, 6.569], [9.483, 6.007, 12.633], [1.388, 6.0, 6.523], [5.85, 2.024, 10.737], [4.971, 0.527, 5.816], [1.492, 9.236, 12.358], [1.742, 9.541, 5.624], [0.599, 5.102, 10.008], [8.966, 5.626, 8.518], [9.218, 3.328, 9.87], [9.25, 2.381, 15.471], [0.643, 9.047, 7.982], [0.4, 2.81, 6.744], [10.216, 2.101, 10.213], [2.182, 4.626, 6.286], [3.886, 8.447, 11.327], [-0.003, 2.692, 16.469], [7.006, 9.18, 5.571], [5.868, 2.868, 6.261], [1.496, 6.551, 8.055], [10.315, 5.756, 6.226], [2.373, 8.043, 11.673], [6.128, 8.202, 9.945], [8.16, 8.385, 6.405], [6.659, 0.68, 11.153], [7.573, 1.114, 12.401], [10.125, 0.452, 6.354], [8.85, 5.644, 6.894], [1.167, 2.591, 10.74], [0.329, 9.528, 6.444], [1.874, 8.059, 10.091], [4.987, 1.571, 8.32], [9.692, 1.808, 13.958], [2.319, 6.76, 12.591], [9.874, 1.693, 7.326], [9.796, 1.088, 11.332], [5.639, 10.082, 11.741], [2.157, 7.042, 5.546], [6.059, 7.429, 12.502], [5.499, 8.46, 11.497], [2.595, 4.552, 11.463], [10.093, 7.475, 12.202], [5.635, 9.435, 7.736], [4.702, 1.822, 6.728], [6.578, 3.609, 8.622], [3.113, 8.473, 7.599], [1.954, 5.176, 12.876], [9.424, 9.831, 13.029], [1.97, 3.516, 8.634], [1.802, 4.002, 10.187], [10.328, 1.296, 8.81], [8.047, 4.34, 6.43], [5.358, 2.804, 9.394], [7.188, 3.207, 7.152], [5.518, 9.542, 6.123], [3.235, 1.688, 21.554], [10.235, 0.217, 22.947], [1.886, 8.888, 15.877], [6.731, 1.687, 21.558], [4.98, 4.175, 23.324], [4.986, 6.616, 23.375], [4.99, 8.658, 19.73], [4.987, 9.424, 23.32], [0.013, 0.674, 18.427], [3.059, 8.614, 17.641], [8.487, 8.063, 19.738], [3.328, 9.637, 19.325], [2.882, 3.283, 17.302], [7.079, 4.676, 16.349], [10.232, 4.215, 21.367], [10.229, 6.938, 21.562], [10.24, 9.466, 21.363], [8.258, 3.609, 15.149], [1.488, 9.421, 23.318], [5.172, 2.283, 17.508], [3.232, 4.216, 21.368], [1.823, 6.923, 18.148], [10.233, 1.69, 21.561], [6.924, 9.296, 19.224], [1.211, 5.359, 19.057], [3.233, 6.936, 21.564], [8.481, 4.175, 23.322], [3.732, 5.972, 18.267], [6.737, 6.934, 21.556], [1.531, 1.716, 17.593], [6.923, 10.177, 16.265], [8.195, 6.122, 16.906], [1.487, 1.363, 23.37], [3.236, 0.217, 22.945], [4.536, 7.467, 16.531], [8.479, 6.619, 23.382], [3.298, 0.836, 18.377], [5.906, 8.688, 17.314], [7.051, 3.117, 17.653], [3.239, 9.461, 21.363], [6.733, 5.468, 22.951], [8.481, 2.805, 21.849], [4.706, 3.051, 19.425], [7.653, 8.821, 15.06], [5.11, 3.824, 16.138], [5.429, 0.957, 15.929], [6.732, 0.219, 22.95], [8.483, 8.055, 21.846], [0.34, 8.178, 17.353], [1.481, 4.171, 23.323], [8.487, 9.428, 23.315], [1.512, 2.844, 19.544], [3.103, 4.194, 19.206], [1.482, 8.052, 21.846], [5.738, 6.275, 15.456], [8.425, 1.18, 16.215], [2.427, 6.61, 16.202], [4.981, 1.368, 23.377], [4.982, 2.807, 21.849], [4.986, 8.053, 21.848], [1.477, 6.613, 23.376], [6.734, 9.464, 21.366], [10.228, 5.467, 22.952], [8.427, 1.554, 18.417], [1.526, 8.478, 19.671], [1.484, 2.805, 21.847], [3.23, 5.466, 22.954], [8.418, 9.42, 17.622], [8.481, 1.368, 23.376], [6.734, 4.212, 21.368], [9.988, 9.355, 19.16], [3.732, 8.66, 15.129], [0.381, 8.359, 14.618], [4.946, 6.073, 8.546], [8.81, 2.96, 19.648], [3.279, 4.682, 15.922], [-0.149, 4.08, 19.476], [6.959, 7.277, 14.21], [1.764, 0.33, 16.087], [5.614, 4.519, 12.99], [2.974, 0.543, 10.31], [2.751, 4.488, 14.047], [8.966, 7.849, 16.454], [6.484, 0.659, 18.295], [8.444, 0.138, 19.821], [3.526, 1.262, 14.178]]}, "run_times": ["melt and quench of 2 cells with the learned potential PET-MAD, 64 runs (158 atoms): 4,064 to 5,571 s each on 4 vCPUs (AMD EPYC).", "r²SCAN relaxation, 126 runs (158 atoms): 115 to 1,168 s each on 16 vCPUs (AMD EPYC, Intel Xeon).", "HSE06 single point, 4 runs (158 atoms): 514 to 966 s each on 16 vCPUs (AMD EPYC, Intel Xeon)."]}